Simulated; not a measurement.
{"formula": "Sr2ZrIrO6", "space_group": "I4/m", "property": "Mössbauer parameters", "of": {"nucleus": "193Ir"}, "method": {"name": "r²SCAN", "program": "dft", "known_error": "These runs use the DFT code's usual PAW data, as the ground state did."}, "notes": ["The hyperfine field rests on the calculated magnetic order, leaves out its orbital and dipolar parts, which can be as large, and isn't given as a value. It has hardly been tested at this nucleus, and may be several times off.", "Spin–orbit coupling is left out, which can move the gradients at and beside Ir. In our tests it moved some heavy elements' by next to nothing, and Bi's in Bi₂Se₃ by over half.", "The gradients are those of the magnetic state, whose order, uneven filling of the orbitals or slight distortion can give a site a gradient or an asymmetry that the structure's symmetry forbids.", "The gradient at Ir depends on how its open d shell is filled, which spin–orbit coupling, left out here, can change. In our tests on four salts of Fe with nearly degenerate d orbitals, the splittings were mostly 1.6 to 3 times too large.", "The remaining notes are on the crystal's structure and ground state.", "Without a U, r²SCAN can turn an insulating oxide or halide with moments into a metal.", "The magnetic orders were compared without spin–orbit coupling, which is strong on Ir, and can change which is lowest.", "r²SCAN can give a metal moments that are too large, or that the real one lacks, and can choose the wrong order."], "caution": "The crystal's structure or ground state is in some doubt; see the notes after the results.", "values": {"sites": {"Ir": {"isomer_shift_mm_per_s": -1.06, "quadrupole_splitting_mm_per_s": -0.94, "Vzz_1e21_V_per_m2": -6.07, "asymmetry": 0, "Vzz_axis": "along c (towards a neighbouring O)", "contact_hyperfine_field_T": null}}}, "structure": {"cell": {"a": 5.663, "c": 8.141}, "sites": [["Sr", "4d", 0, 0.5, 0.25], ["Zr", "2a", 0, 0, 0], ["Ir", "2b", 0, 0, 0.5], ["O", "4e", 0, 0, 0.2538], ["O", "8h", 0.2142, 0.2959, 0]], "relaxed_in": "r²SCAN", "starting_structure": "a calculated one, made by putting other elements into a structure from the Materials Project or the Crystallography Open Database and relaxing it with the learned potential PET-OMat"}, "ground_state": {"method": "r²SCAN", "program": "dft", "energy_above_hull_meV_per_atom": 0, "magnetic_order": "ferromagnetic"}, "notes_on_the_results": {"notes": ["The parameters are for atoms at rest. Velocities are for the γ ray of 73 keV. The splitting has the sign of eQVzz, for the ground level's tabulated quadrupole moment Q of +751 mb (Stone, IAEA, INDC(NDS)-0833, 2021).", "At Ir, a coarser mesh of k-points changes the quadrupole splitting by 0.05 mm/s.", "At Ir the calculation gives a contact hyperfine field of −28.7 T, counted as positive along the crystal's net spin moment.", "By Löwdin's projections in the DFT code, Ir's d orbitals hold 7.00 electrons, and dxy + dx²−y² − (dxz + dyz)/2 − dz² is −0.12, with z along the axis of Vzz. These counts move charge from anions to cations, so they compare only between sites with like neighbours, and to about 0.03 electron. A positive imbalance makes Vzz more positive, but uneven p orbitals, which aren't counted, often outweigh it.", "The isomer shift is against Ir metal, from the density at the nucleus by a straight line that is fitted to the measured shifts of 7 sites. So few sites make the known error itself unsure, and five of them are complex ions, which we calculated in salts of our own choice.", "The remaining notes are on the crystal's structure and ground state.", "The Ir ions lie on a symmetry axis and, by a rough count from the net moment, may have their d level partly filled. Uniform strains that split it led to no clearly lower state, but no run started from a Jahn–Teller distortion that alternates from ion to ion. So r²SCAN could have missed a gap that needs such a distortion, or an order of the orbitals or charges."]}, "run_times": {"this_property": ["r²SCAN single point with electric field gradients (10 atoms, 2,800 k-points, spin-polarised): 44 s on 16 vCPUs (Intel Xeon).", "r²SCAN single point with electric field gradients on a coarser k-mesh as a check (10 atoms, 11×11×11 k-mesh, spin-polarised): 2.0 min on 4 vCPUs (Intel Xeon).", "r²SCAN single point (10 atoms, 1,024 k-points, spin-polarised): 32 s on 16 vCPUs (AMD EPYC).", "Together these used 28 vCPU-minutes."]}}